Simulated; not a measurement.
{"conductor": "OsAl (CsCl type)", "fault": "antiphase boundary on (3 1 0), with the vector 1/2[1 -1 1]", "series": ["Planar faults in OsAl (CsCl type)", "The antiphase boundary on (3 1 0), with the vector 1/2[1 -1 1], in CsCl type conductors"], "method_of_the_energies": "Plane-wave PAW DFT in our DFT code, at 0 K, without vibrations or spin–orbit coupling. The periodic cell has 76 atoms, and two faults about 18 Å apart, which an inversion makes alike. r²SCAN relaxed its atoms (to 0.015 eV/Å, on a coarser mesh, and without the program's test for saddles) and its third vector. The energies are single points on a mesh of 424 k-points in the whole zone, in 2 layers along the normal, with a Gaussian smearing of 0.15 eV extrapolated to none, and with the search for lower electronic states on. Those in PBEsol and RPBE are on r²SCAN's structures, scaled evenly to each method's own bulk volume. The plane waves fade out smoothly around 540 eV in r²SCAN, 450 eV in PBEsol and 450 eV in RPBE. The fault's energy is the excess over the perfect crystal, on the same k-points in the plane, so that much of their error cancels.", "method_of_the_resistance": "Landauer transmission at zero bias between two semi-infinite perfect crystals, from plane-wave PAW DFT in our DFT code, in r²SCAN, PBEsol, LAK (the meta-GGA of Lebeda, Aschebrock and Kümmel) and PBEsol+SOC (with spin–orbit coupling), all on one structure. The junction's potential comes from a slab of 104 atoms, with about 15 Å or more of each crystal, k-points that span 38 Å or more, a Gaussian smearing of 0.1 eV and no search for lower electronic states. The program then solved that slab again with Fermi–Dirac occupations at 300 K, on k-points that it chose for an error of 2% in the resistance (176 inequivalent ones in r²SCAN, where the table of runs counts the first run's). Each crystal's potential comes from a bulk run of its own. The plane waves fade out smoothly around 540 eV in r²SCAN, 330 eV in PBEsol, 570 eV in LAK and 330 eV in PBEsol+SOC. The conductance per area, G, is averaged over the electrons' energies at 300 K, with the atoms at rest, and is summed over 398 inequivalent k-points in r²SCAN, which the program refined. With G₁ and G₂ the perfect crystals' ballistic conductances, the specific resistance is 1/G − (1/G₁ + 1/G₂)/2, a formula that takes the arriving electrons' directions to be randomised. 1 fΩ m² is 10⁻¹⁵ Ω m². The junction is one fault of the periodic cell, cut midway to the next on each side, and not relaxed again.", "structure_found_by": "The crystal above a plane was moved by the vector. r²SCAN relaxed that from a shaken start, in its smallest repeat. So it's the sharp fault, with no search for a wider or rebuilt one.", "tests": "For four faults in Cu, Ru and NiAl, a cell about 1.5 times as long, on finer meshes, changed the energy by under 1% and the resistance by under 3%. On 15 ordered grain boundaries in 11 conductors, 25 Å of each crystal in the slab changed the resistance by at most 0.5%. As a second code, SIESTA with TBtrans repeated 21 of our smaller general boundaries and faults in PBEsol, on the same structures and by the same formula. Of those, 9 had guests, and all were drawn at random. Our DFT code's whole resistance differed from SIESTA's by a median 0.9%, and by at most 19%.", "lab_check": "We found no usable measurement of the resistance of a boundary or fault in such a compound. On elemental metals' clean boundaries this method missed its lab check, as in earlier studies, since real polycrystals resisted up to several times as much. These energies haven't been compared with measurements.", "geometry": {"r²SCAN_lattice_constants_A": [2.998, 2.998, 2.998], "further_slide_as_it_relaxed_A": 0.2}, "energy_J_m2": {"r²SCAN": 0.329, "PBEsol": 0.331, "RPBE": 0.309}, "resistance": {"r²SCAN": {"specific_resistance_fOhm_m2": 2.22, "conductance_per_fOhm_m2": 0.3353, "perfect_crystal's_ballistic_conductance_per_fOhm_m2": 1.31, "percent_of_channels_reflected": 74.3, "program's_estimate_of_the_k_sum's_error_in_the_conductance_percent": 1.4}, "PBEsol": {"specific_resistance_fOhm_m2": 2.12, "conductance_per_fOhm_m2": 0.3468, "perfect_crystal's_ballistic_conductance_per_fOhm_m2": 1.31, "percent_of_channels_reflected": 73.6, "program's_estimate_of_the_k_sum's_error_in_the_conductance_percent": 1.5}, "LAK": {"specific_resistance_fOhm_m2": 2.33, "conductance_per_fOhm_m2": 0.3227, "perfect_crystal's_ballistic_conductance_per_fOhm_m2": 1.3, "percent_of_channels_reflected": 75.1, "program's_estimate_of_the_k_sum's_error_in_the_conductance_percent": 1.4}, "PBEsol+SOC": {"specific_resistance_fOhm_m2": 2.34, "conductance_per_fOhm_m2": 0.3165, "perfect_crystal's_ballistic_conductance_per_fOhm_m2": 1.22, "percent_of_channels_reflected": 74.2, "program's_estimate_of_the_k_sum's_error_in_the_conductance_percent": 1.6}}, "its_range_across_methods_as_percent_of_their_mean": 9.8, "resistivity_that_one_such_fault_across_a_line_every_10_nm_would_add_uOhm_cm": {"r²SCAN": 22.2, "PBEsol": 21.2, "LAK": 23.3, "PBEsol+SOC": 23.4}, "copper_by_the_same_methods": {"of": "the mean of six asymmetric high-angle grain boundaries", "specific_resistance_fOhm_m2": {"r²SCAN": 0.185, "PBEsol": 0.184, "LAK": 0.19}, "this_one's_over_that": {"r²SCAN": 12, "PBEsol": 12, "LAK": 12}}, "the_fault": {"about": "In r²SCAN, against the perfect crystal with as many atoms. An atom is disturbed if its dozen or so nearest neighbours lie, as a root mean square, over 0.26 Å from their places on either side, where one of the wrong element counts as missing.", "repeat's_area_A2": 28.4, "excess_volume_A3_per_A2": 0.09, "disturbed_atoms_per_nm2": 42.2, "thickness_of_their_layer_A": 5.1, "change_in_pairs_within_2.8_A_per_nm2": {"Al–Al": 21.1, "Al–Os": -42.2, "Os–Os": 21.1}, "shortest_distances_A": {"Al–Al": {"here": 2.74, "in_the_bulk": 3.0}, "Al–Os": {"here": 2.52, "in_the_bulk": 2.6}, "Os–Os": {"here": 2.6, "in_the_bulk": 3.0}}, "roomiest_hole's_distance_to_its_atoms_A": {"here": 1.77, "in_the_bulk": 1.68}}, "structure": {"repeat_in_the_plane_A": [[2.9976, 0.0, 0.0], [0.0, 9.4792, 0.0]], "lower_crystal": {"fills_the_heights_below_A": -0.474, "vectors_A": [[-2.9976, 0.0, 0.0], [0.0, -9.4792, 0.0], [0.0, 2.8438, 0.9479]], "atoms_A": [["Al", 2.998, 3.792, -1.896], ["Os", 1.499, 4.74, 0.0]]}, "atoms_between_A": [["Os", 1.499, 4.74, 0.0], ["Al", 0.0, 0.0, 0.0], ["Os", 1.499, 7.563, 0.931], ["Al", 0.0, 2.856, 0.977], ["Os", 1.499, 0.939, 1.878], ["Al", 0.0, 5.682, 1.909], ["Al", 0.0, 8.519, 2.821], ["Os", 1.499, 3.804, 2.885], ["Al", 0.0, 1.865, 3.763], ["Os", 1.499, 6.637, 3.804], ["Os", 1.499, 9.433, 4.716], ["Al", 0.0, 4.796, 4.802], ["Os", 1.499, 2.85, 5.636], ["Al", 0.0, 7.569, 5.72], ["Al", 0.0, 0.968, 6.497], ["Os", 1.499, 5.724, 6.815], ["Al", 0.0, 3.793, 7.423], ["Os", 1.499, 8.686, 7.666], ["Os", 1.499, 1.924, 8.469], ["Al", 0.0, 6.81, 8.551], ["Al", 1.499, 4.742, 9.553], ["Os", 0.0, 0.149, 9.634], ["Os", 0.0, 2.866, 10.437], ["Al", 1.499, 7.759, 10.681], ["Os", 0.0, 5.828, 11.289], ["Al", 1.499, 1.105, 11.606], ["Al", 1.499, 3.983, 12.383], ["Os", 0.0, 8.702, 12.467], ["Al", 1.499, 6.756, 13.301], ["Os", 0.001, 2.119, 13.388], ["Os", 0.0, 4.915, 14.299], ["Al", 1.499, 0.208, 14.341], ["Os", 0.001, 7.748, 15.219], ["Al", 1.499, 3.033, 15.282], ["Al", 1.499, 5.871, 16.195], ["Os", 0.001, 1.134, 16.225], ["Al", 1.5, 8.696, 17.126], ["Os", 0.001, 3.989, 17.172], ["Os", 0.001, 6.813, 18.103], ["Al", 1.5, 2.073, 18.103]], "upper_crystal": {"fills_the_heights_above_A": 18.577, "vectors_A": [[-2.9976, 0.0, 0.0], [0.0, -9.4792, 0.0], [0.0, 2.8438, 0.9479]], "atoms_A": [["Al", 1.5, 5.865, 16.208], ["Os", 0.001, 6.813, 18.103]]}}, "run_times": ["r²SCAN relaxation of the bulk, in our DFT code (2 atoms): 8 s on one H100.", "r²SCAN relaxation of the faulted cell, in our DFT code (76 atoms): 236 s on 16 vCPUs (AMD EPYC).", "r²SCAN single points of the grains' perfect crystals, in our DFT code, 2 runs (2 atoms): 33 to 170 s each on 16 vCPUs (AMD EPYC 9755, Intel Xeon 6975P-C).", "r²SCAN single point of the bicrystal, in our DFT code (76 atoms): 514 s on 32 vCPUs (AMD EPYC).", "PBEsol relaxation of the bulk, in our DFT code (2 atoms): 8 s on 16 vCPUs (Intel Xeon).", "PBEsol single point of the bicrystal, in our DFT code (76 atoms): 741 s on 32 vCPUs (AMD EPYC 9755).", "PBEsol single points of the grains' perfect crystals, in our DFT code (2 atoms): 63 s on 16 vCPUs (Intel Xeon 6975P-C).", "RPBE relaxation of the bulk, in our DFT code (2 atoms): 9 s on 16 vCPUs (Intel Xeon).", "RPBE single point of the bicrystal, in our DFT code, in which at least one calculation stopped for want of memory: 425 s on 32 vCPUs (Intel Xeon).", "RPBE single point of the bicrystal, in our DFT code (76 atoms): 39 s on one H100.", "RPBE single points of the grains' perfect crystals, in our DFT code (2 atoms): 68 s on 16 vCPUs (AMD EPYC).", "r²SCAN transmission in our DFT code (104 atoms): 2,866 s on 32 vCPUs (AMD EPYC).", "PBEsol transmission in our DFT code (104 atoms): 2,627 s on 32 vCPUs (Intel Xeon).", "LAK transmission in our DFT code (104 atoms): 11,852 s on 32 vCPUs (Intel Xeon).", "PBEsol+SOC transmission in our DFT code (104 atoms): 23,237 s on 32 vCPUs (AMD EPYC)."]}